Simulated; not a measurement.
{"formula": "Pd5Zn6", "space_group": "Immm", "property": "Bader charges", "method": {"name": "r²SCAN, with Bader's analysis of the density", "program": "our DFT code", "known_error": "In our tests on over 100 crystals, our DFT code's and VASP's mean charges of an element differed by 0.01 e in the median, and by about 0.3 e at most, in perchlorates, where our DFT code's match a calculation with all the electrons."}, "notes": ["Sites are numbered by element in the order of the structure's list, and are given only where an element's atoms differ by 0.05 e or more.", "A Bader charge is not an oxidation state: in a salt it's usually smaller, and in an alloy it also counts how the atoms share the space.", "Our own script averages the atoms' charges, and gives any maximum of the density on a bond between two like atoms of a non-metal or metalloid to those atoms.", "Electrons between the atoms, as in an electride, count as an atom's unless the density has a maximum there."], "values": {"mean_charges_e": {"Pd": -0.53, "Zn": 0.44}, "charges_of_unlike_sites_e": {"Pd1": -0.56, "Pd2": -0.59, "Pd3": -0.44}, "mean_basin_volumes_Å3": {"Pd": 17.3, "Zn": 12.5}}, "structure": {"cell": {"a": 4.295, "b": 5.849, "c": 12.851}, "sites": [["Pd", "2a", 0, 0, 0], ["Pd", "4i", 0, 0, 0.3272], ["Pd", "4j", 0.5, 0, 0.1612], ["Zn", "4h", 0, 0.229, 0.5], ["Zn", "8l", 0, 0.2614, 0.1608]], "relaxed_in": "r²SCAN", "starting_structure": "a calculated one from the Alexandria database"}, "ground_state": {"method": "r²SCAN", "program": "our DFT code", "energy_above_hull_meV_per_atom": 37, "magnetic_order": "none"}, "run_times": {"this_property": ["Our DFT code, r²SCAN single point with Bader charges (11 atoms, 540 k-points): 28 s on 4 vCPUs (AMD EPYC)."]}}